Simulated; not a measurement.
{"material": "amorphous Ta₅₇Nb₂₅Ti₁₈ oxide", "family": "optical oxide films and glasses", "design": {"base": "Ta", "second": "Nb", "second_percent": 25, "third": "Ti", "third_percent": 18, "fourth": null, "fourth_percent": 0}, "nominal_atomic_percent": {"Nb": 7.33, "O": 70.67, "Ta": 16.72, "Ti": 5.28}, "method": "One cell of this glass, which learned potentials quenched from the melt and DFT then relaxed. One cell's values scatter about the glass's. Springs kept the hot anions from pairing. So fast a quench leaves more disorder than a real glass has, and the composition may really crystallise or unmix. VASP then calculated the cells in r²SCAN+rVV10 at one k-point, without spin. A cell counts as relaxed if no force is over 0.15 eV/Å. A learned potential proposes how the ions follow a strain or a field, and directions in which it slides are pinned. That can leave one cell's modulus a fifth too high. The moduli are Voigt's averages, an upper bound. Neighbours are counted within 1.32 times the cation's usual distance to its three nearest anions, and their means are over the cations. The mean bond length averages each kind of bond's median. The formation energy is from the elements' crystals and molecules, whose runs had their own cutoff and k-meshes, with no correction. The electrons' responses are plain r²SCAN's. The spectrum is of independent electrons on a finer mesh, with the empty bands raised by HSE06's shift. Tauc's line is fitted where α is 30,000 to 200,000 per cm, and no gap is given where it ends well below the cells' lowest transitions. The index is at 633 nm, from ε∞ in a finite field, with that spectrum's dispersion.", "check_against_measurements": {"summary": "Against measurements on dense films and bulk glasses of oxides and oxynitrides, this method's mean error, and its root-mean-square error in a change, were: density 1% low and 5% (45 cases); Young's modulus 18% low and 21% (29 cases); index 1% high and 3% (34 cases); dielectric constant κ 3% low and 37% (76 cases); Tauc gap 13% low and 23% (31 cases, and 1 with no value). Over amorphous materials of all sorts, they were 1% high and 2% for 50 bond lengths, and 1% high and 13% for 53 coordination numbers. No formation energy or thermal conductivity was compared.", "properties": {"density": {"bar": "met", "least_change_taken_as_resolved": "12%"}, "Young's modulus": {"bar": "missed, with an error in a change of 21% (23% among films), against a bar of 11% and 64% for predicting no change", "least_change_taken_as_resolved": "26%"}, "refractive index": {"bar": "missed, with an error in a change of 4.1% among films, against a bar of 3.5% and 19% for predicting no change", "least_change_taken_as_resolved": "7%"}, "dielectric constant κ": {"bar": "missed, with an error in a change of 37% (45% among films), against a bar of 15% and 90% for predicting no change", "least_change_taken_as_resolved": "57%"}, "Tauc gap": {"bar": "missed, with an error in a change of 23%, against a bar of 9% and 39% for predicting no change", "least_change_taken_as_resolved": "26%"}, "mean bond length": {"bar": "missed, with an error in a change of 2.7% among films, against a bar of 2% and 22% for predicting no change", "least_change_taken_as_resolved": "4%"}, "mean coordination number": {"bar": "missed, with an error in a change of 13% (15% among films), against a bar of 10% and 69% for predicting no change", "least_change_taken_as_resolved": "17%"}}}, "atoms_in_the_cell": {"Nb": 7, "O": 70, "Ta": 17, "Ti": 5}, "density_g_per_cm3": 6.226, "youngs_modulus_gpa": 88.015, "mean_coordination": 5.724, "mean_bond_length_angstrom": 1.963, "formation_energy_ev_per_atom": -3.023, "static_dielectric_constant": 20.024, "refractive_index": 2.164, "tauc_gap_ev": 4.285, "bulk_modulus_gpa": 74.651, "shear_modulus_gpa": 33.761, "electronic_dielectric_constant": 4.465, "hse06_gap_between_levels_at_gamma_ev": 4.326, "failures": [], "structure_from_the_learned_potential": {"cubic_cell_side_angstrom": 11.096, "positions_angstrom": {"Nb": [[1.086, 0.62, 1.594], [8.57, 8.678, 8.415], [2.781, 6.269, 5.852], [0.347, 6.358, 1.315], [9.194, 2.473, 8.656], [1.196, 10.042, 4.67], [3.62, 6.162, 2.196]], "O": [[8.779, 5.697, 3.586], [0.232, 6.246, 3.303], [3.48, 6.152, 4.07], [7.482, 8.275, 6.967], [8.121, 7.001, 9.356], [3.522, 2.204, 9.466], [0.376, 10.644, 0.142], [6.816, 5.675, 7.2], [7.425, 5.424, 0.713], [1.275, 9.153, 8.228], [9.955, 4.171, 8.036], [1.827, 6.579, 7.865], [5.568, 3.491, 10.364], [0.551, 6.11, 5.869], [7.03, 3.341, 5.345], [9.972, 9.06, 10.03], [10.128, 3.75, 3.136], [2.65, 10.482, 5.619], [10.981, 8.185, 1.425], [7.602, 10.067, 9.146], [1.503, 1.943, 3.073], [4.353, 10.078, 7.862], [7.774, 1.756, 9.697], [9.065, 1.519, 4.12], [3.779, 4.776, 8.664], [10.953, 8.845, 5.337], [8.967, 5.332, 5.895], [1.552, 10.288, 2.792], [3.635, 1.256, 7.158], [10.666, 2.746, 10.114], [5.784, 8.746, 10.691], [2.123, 1.73, 0.455], [5.224, 7.051, 1.315], [6.713, 0.362, 1.225], [4.535, 9.98, 1.877], [5.256, 9.107, 5.562], [1.638, 0.597, 9.158], [5.384, 3.292, 7.499], [8.314, 2.614, 1.54], [4.324, 6.738, 6.734], [2.861, 7.843, 1.708], [8.674, 1.963, 6.944], [2.324, 4.081, 10.602], [9.155, 10.115, 2.602], [8.136, 8.14, 0.759], [6.835, 4.381, 3.089], [6.272, 0.615, 6.183], [6.886, 0.824, 3.551], [4.307, 4.563, 1.369], [0.211, 3.519, 5.26], [2.102, 8.041, 5.72], [10.187, 0.729, 8.693], [1.987, 5.406, 1.726], [9.999, 7.022, 7.744], [2.981, 4.297, 6.034], [0.237, 0.487, 4.984], [4.397, 0.528, 4.229], [5.326, 0.475, 10.002], [10.091, 9.496, 7.594], [6.301, 6.625, 4.709], [7.782, 4.169, 8.986], [3.194, 10.023, 10.492], [4.482, 1.888, 1.584], [8.827, 11.072, 0.328], [10.475, 1.231, 2.076], [9.955, 5.349, 1.085], [0.834, 6.271, 10.517], [1.589, 3.242, 8.097], [3.401, 7.261, 10.287], [5.753, 6.122, 9.689]], "Ta": [[1.359, 2.519, 9.789], [2.42, 5.941, 9.52], [10.981, 2.176, 3.992], [8.666, 5.549, 7.848], [5.209, 0.487, 2.554], [3.494, 3.181, 7.454], [8.414, 0.793, 2.244], [9.538, 9.298, 0.895], [0.102, 10.36, 9.189], [8.409, 4.438, 2.012], [6.703, 6.974, 11.016], [10.506, 5.2, 4.597], [4.051, 3.13, 0.189], [0.422, 7.947, 6.947], [4.617, 10.825, 6.035], [4.103, 8.718, 0.436], [3.709, 0.186, 9.113]], "Ti": [[7.138, 0.263, 10.392], [5.94, 4.513, 8.743], [7.311, 5.104, 4.713], [5.942, 7.505, 6.201], [7.585, 1.701, 5.432]]}}, "structure_relaxed_by_dft": {"cubic_cell_side_angstrom": 11.07, "positions_angstrom": {"Nb": [[1.116, 0.618, 1.601], [8.539, 8.714, 8.388], [2.732, 6.245, 5.82], [0.383, 6.329, 1.33], [9.172, 2.556, 8.655], [1.241, 9.946, 4.654], [3.631, 6.123, 2.185]], "O": [[8.754, 5.68, 3.551], [0.244, 6.211, 3.31], [3.465, 6.131, 4.06], [7.472, 8.222, 6.946], [8.072, 7.013, 9.338], [3.496, 2.208, 9.397], [0.364, 10.63, 0.149], [6.735, 5.668, 7.194], [7.44, 5.388, 0.681], [1.268, 9.135, 8.216], [9.915, 4.235, 7.985], [1.823, 6.599, 7.83], [5.554, 3.417, 10.308], [0.534, 6.101, 5.876], [7.077, 3.329, 5.325], [9.924, 9.046, 9.997], [10.086, 3.715, 3.164], [2.676, 10.425, 5.617], [10.987, 8.164, 1.425], [7.562, 10.092, 9.116], [1.53, 1.95, 3.042], [4.388, 10.031, 7.862], [7.78, 1.79, 9.713], [9.076, 1.456, 4.146], [3.767, 4.746, 8.618], [10.879, 8.844, 5.327], [8.915, 5.4, 5.871], [1.59, 10.252, 2.782], [3.63, 1.227, 7.132], [10.61, 2.883, 10.113], [5.776, 8.725, 10.658], [2.124, 1.731, 0.418], [5.226, 7.041, 1.324], [6.696, 0.331, 1.251], [4.513, 9.942, 1.904], [5.256, 9.074, 5.52], [1.666, 0.579, 9.12], [5.365, 3.265, 7.444], [8.308, 2.576, 1.545], [4.27, 6.746, 6.711], [2.828, 7.767, 1.684], [8.681, 1.954, 6.96], [2.288, 4.06, 10.537], [9.124, 10.051, 2.624], [8.124, 8.104, 0.77], [6.801, 4.371, 3.047], [6.284, 0.601, 6.192], [6.873, 0.837, 3.569], [4.301, 4.574, 1.263], [0.214, 3.501, 5.268], [2.057, 8.041, 5.622], [10.235, 0.832, 8.743], [1.99, 5.337, 1.747], [9.951, 7.065, 7.738], [2.968, 4.29, 5.994], [0.328, 0.468, 4.984], [4.39, 0.558, 4.248], [5.306, 0.512, 10.009], [10.049, 9.562, 7.57], [6.263, 6.605, 4.684], [7.75, 4.177, 8.944], [3.182, 10.002, 10.492], [4.45, 1.886, 1.597], [8.817, 11.048, 0.345], [10.471, 1.193, 2.108], [9.97, 5.31, 1.086], [0.852, 6.282, 10.496], [1.546, 3.21, 8.039], [3.417, 7.233, 10.255], [5.708, 6.077, 9.689]], "Ta": [[1.309, 2.5, 9.735], [2.415, 5.93, 9.486], [10.984, 2.129, 4.012], [8.591, 5.6, 7.823], [5.196, 0.492, 2.57], [3.473, 3.152, 7.413], [8.406, 0.765, 2.273], [9.528, 9.265, 0.907], [0.096, 10.358, 9.176], [8.415, 4.406, 1.995], [6.693, 6.947, 10.987], [10.458, 5.168, 4.599], [4.015, 3.089, 0.161], [0.4, 7.951, 6.925], [4.62, 10.783, 6.03], [4.104, 8.701, 0.454], [3.71, 0.178, 9.093]], "Ti": [[7.126, 0.301, 10.393], [5.881, 4.479, 8.728], [7.278, 5.086, 4.664], [5.905, 7.47, 6.186], [7.602, 1.672, 5.445]]}}, "run_times": ["melt and quench on the learned potential PET-MAD-S 1.6 (with VASP's single points, to correct its pressure), 6 runs (99 to 102 atoms): 5,279 to 7,673 s each on 4 vCPUs (AMD EPYC, Intel Xeon).", "r²SCAN+rVV10 relaxation in VASP, 6 runs (99 to 102 atoms): 661 to 2,854 s each on 16 vCPUs (AMD EPYC, Intel Xeon).", "r²SCAN response to a field in VASP, 4 runs (99 to 102 atoms): 1,541 to 3,565 s each on 16 vCPUs (AMD EPYC, Intel Xeon).", "r²SCAN response to a field in VASP (again, by damped steps, as the Born charges had missed their sum rule), 2 runs (99 atoms): 5,149 to 5,760 s each on 16 vCPUs (AMD EPYC).", "r²SCAN+rVV10 force constants in VASP, 4 runs (99 to 102 atoms): 841 to 1,214 s each on 16 vCPUs (AMD EPYC, Intel Xeon).", "r²SCAN+rVV10 elastic constants in VASP, 6 runs (99 to 102 atoms): 1,514 to 1,908 s each on 16 vCPUs (AMD EPYC).", "HSE06 levels in VASP, 4 runs (99 to 102 atoms): 277 to 630 s each on 16 vCPUs (AMD EPYC, Intel Xeon).", "r²SCAN optical spectrum in VASP, 4 runs (99 to 102 atoms): 942 to 1,025 s each on 16 vCPUs (AMD EPYC)."]}